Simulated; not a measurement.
{"formula": "HfPdAl", "space_group": "Pnma", "property": "plasma frequency and Fermi velocity", "method": {"name": "r²SCAN", "program": "The DFT code and BoltzTraP2 26.3.1", "known_error": "In our tests on 28 metals, its plasma frequencies missed the measured ones by 13% in the median and were mostly too high, most of all in the magnets Fe and FeSn, at 1.7 and 2.6 times the measured."}, "notes": ["BoltzTraP2 interpolated the bands from 3000 irreducible k-points. The sums over the Fermi surface are at 300 K, without spin–orbit coupling. The plasma frequency is Drude's, unscreened. All electrons are taken to have one mean free path λ, which isn't calculated. Correlations that make electrons heavier are left out."], "caution": "The crystal's structure or ground state is in some doubt; see the notes after the results.", "values": {"plasma_frequency_eV": 3.58, "rms_fermi_velocity_1e5_m_per_s": 3.88, "resistivity_times_mean_free_path_1e-16_ohm_m2": 15.7, "lowest_plasma_frequency_eV": 2.81, "highest_plasma_frequency_eV": 4.63, "resistivity_times_mean_free_path_along_best_axis_1e-16_ohm_m2": 9.5, "resistivity_times_mean_free_path_along_worst_axis_1e-16_ohm_m2": 25.4}, "structure": {"cell": {"a": 6.659, "b": 4.2, "c": 7.439}, "sites": [["Hf", "4c", 0.0124, 0.25, 0.186], ["Pd", "4c", 0.2676, 0.25, 0.898], ["Al", "4c", 0.1562, 0.25, 0.5714]], "relaxed_in": "r²SCAN", "starting_structure": "a calculated one from the Open Quantum Materials Database"}, "ground_state": {"method": "r²SCAN", "program": "dft", "energy_above_hull_meV_per_atom": 50, "magnetic_order": "none"}, "notes_on_the_results": {"notes": ["The plasma frequency is 4.63 eV along b, 3.00 along a and 2.81 along c, with a root mean square of 3.58. On their own k-mesh, these sums have 0.56 states per eV and atom at the Fermi level.", "The resistivity times λ is 9.50 × 10⁻¹⁶ Ω m² along b, 21.7 along a and 25.4 along c, with a harmonic mean of 15.7.", "The remaining notes are on the crystal's structure and ground state.", "The crystal lies 50 meV per atom above another structure of this formula, one built by analogy with a form of HfPtAl, in space group P-62c."]}, "run_times": {"this_property": ["r²SCAN single point with band energies, 11 runs (12 atoms, 224 k-points): from 14 s (bands at 75 k-points) to 53 s (bands at 1,000 k-points) on 16 vCPUs (Intel Xeon), summing to 5.1 min.", "BoltzTraP2, band interpolation and Boltzmann transport, 5 runs (12 atoms, 8 bands): from 2 s (75 irreducible k-points) to 59 s (3,000 irreducible k-points) on 4 vCPUs (AMD EPYC), summing to 76 s.", "Together these used 87 vCPU-minutes."]}}